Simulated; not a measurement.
{"formula": "V6GaAl", "space_group": "Pm-3", "property": "magnetic ground state among collinear orders", "method": {"name": "r²SCAN", "program": "dft", "known_error": "On metals of V to Ni other than oxides and halides in our tests, it told rightly whether a magnet has a net moment or is an antiferromagnet in 82 of 96, made strong magnets' net moments 14% too large on average, and gave moments to 13 of 22 that have no magnetic order. Its competing phases and elements may have used any of our builds. Put on one zero, their energies agreed within 0.13 meV per atom in nine of ten, but about one magnetic run in fifty ended in another state."}, "notes": ["The moments are spins alone, and a site's is that within a sphere whose radius is about 0.4 of its atom's shortest bond.", "Plain r²SCAN's moments in the antiferromagnetic metals that we tested were about right where the measured ones are large, but 1 to 2 μB too high where those are about 2 μB or less. Plain r²SCAN also gives moments, small or large, to many metals that have no magnetic order."], "caution": "Some of these results are doubtful; see the notes after them.", "values": {"magnetic_order": "antiferromagnetic", "kind_of_order_is_decided_in_this_method": true, "net_moment_μB_per_formula_unit": 0.0, "site_moments_μB": {"V": [1.17, -1.17]}, "list_of_orders": [{"order": "spins opposed in 2/3 of the V–V pairs at 2.37 Å, 2/3 at 2.41 Å, 2/3 at 2.92 Å and 2/3 at 4.77 Å (0.5 to 1.0 μB on V)", "energy_meV_per_magnetic_atom": -3.7}, {"order": "spins opposed in all of the V–V pairs at 2.37 Å, all at 2.41 Å and 2/3 at 4.77 Å (1.0 μB on only 1/3 of the V)", "energy_meV_per_magnetic_atom": -2.2}, {"order": "parallel spins (0.4 μB on V)", "energy_meV_per_magnetic_atom": 0}, {"order": "spins opposed in all of the V–V pairs at 2.37 Å, all at 2.41 Å and 1/3 at 4.77 Å (0.9 μB on only 1/3 of the V)", "energy_meV_per_magnetic_atom": 4.1}, {"order": "the ground state's order (spins opposed in all of the V–V pairs at 2.37 Å, all at 2.41 Å, half at 2.92 Å and none at 4.77 Å)", "energy_meV_per_magnetic_atom": 9.1}]}, "structure": {"cell": {"a": 4.827}, "sites": [["V", "6f", 0.2502, 0, 0.5], ["Ga", "1a", 0, 0, 0], ["Al", "1b", 0.5, 0.5, 0.5]], "relaxed_in": "r²SCAN", "starting_structure": "a calculated one from the Materials Project"}, "ground_state": {"method": "r²SCAN", "program": "dft", "energy_above_hull_meV_per_atom": 62}, "notes_on_the_results": {"notes": ["By their coarse meshes of k-points, the list's energies can be several meV off.", "Spins are opposed in all of the V–V pairs at 2.41 Å and in half at 2.96 Å. The spins form alternating (111) layers, 1.4 Å apart.", "This is the lowest state found from 14 collinear starts. The list's distances and energies, per V, are from rougher runs with fewer k-points, on the structure relaxed from parallel spins. With the two compared states relaxed and with the full k-points, this state lies 16.6 meV per V below parallel spins. The order that is lowest in the list ends 10.1 meV per V above this one. The list leaves out further states, from +11.9 up.", "In its magnetic order, a distortion strains the crystal by up to 0.9% and shifts atoms by up to 0.06 Å, which is averaged out in the structure that is given."]}}